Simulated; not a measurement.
{"material": "amorphous SiO₂/largely crystalline HfO₂ with an oxide layer of Zr, at 10.9×10¹⁴ cations/cm²", "family": "thinner and thicker dipole layers between amorphous silica and largely crystalline hafnia", "design": {"dopant": "Zr", "codopant": null, "share": 50, "cations": 12}, "added_cations_1e14_per_cm2": {"Zr": 10.88}, "method": "Learned potentials made this structure. NEP89 quenched the two films, and PET-MAD relaxed them, and then, with every mass set to 25 u, melted the middle of the stack at 5000 K, held it at 3200 K for 4.5 ps, cooled it to 1400 K in 9 ps and then to 100 K, and relaxed it. r²SCAN at 500 eV (PAW, Γ point, dipole correction) then relaxed it for up to 12 steps, towards 0.12 eV/Å. Atoms tagged 0 stayed where the potentials put them, and those tagged 2 moved as one body. The undoped stacks' and crystalline oxides' values were calculated beforehand in the DFT code, with the same PAW files. A threshold shift is the vacuum step of a blank, which is the same stack with a layer of HfO₂, less this stack's. The blank's layer has as many cations as this one. What HSE06 adds to the blank is taken from a blank with eight. No cell was tested for whether bonds still join the silica to the hafnia.", "check_against_measurements": "At this dose the method failed its check. With La, Al and Y, mean shifts from the blank were 0.37 V off, where predicting no shift gives 0.29, though the three came out in the measured order. From the stack with no layer, which wasn't the check's zero, they were 0.20 V off. The measured values were interpolated or scaled from other doses, and the other elements and quantities are unchecked at this one. No measured shift was compared for Zr.", "limits": "There is no silicon channel, gate metal or fixed charge, and the layer was put at the interface by hand. The potentials have no explicit long-range electrostatics. PET-MAD's energies favour large dipoles more than r²SCAN's do, so it probably exaggerates differences between layers. The slab's free faces can set its gap. The melt's height is fixed by an assumed volume for each oxide, which the added thickness mostly repeats.", "note": "This is one small glass. Its step scatters from glass to glass by 0.6 to 1.2 V, depending on the layer, so only the mean of many is a prediction. A state's shares are as the DFT code divides it among the atoms, and another division would give other shares.", "zero_of_the_shifts": "The blank only adds HfO₂ to HfO₂, which should shift nothing, yet its vacuum step lies 0.41 ± 0.05 V from that of the stack with no layer, for an unknown cause. So the zero of these shifts is unsure by about that much, and those from the blank were mostly more negative than the measured ones. This layer's mean shift is negative from the blank and positive from the stack with no layer, so the calculation doesn't show which way it moves a threshold.", "threshold_shift_of_all_cells_V": {"mean": -0.118, "standard_error": 0.066, "cells": 128, "mean_from_the_stack_with_no_layer": 0.292}, "r2SCAN": {"vacuum_step_hafnia_less_silica_eV": -1.132, "slab_gap_eV": 4.06, "highest_filled_state_shares": {"Si": 0.0, "O": 0.96, "Hf": 0.04, "Zr": 0.0}, "lowest_empty_state_shares": {"Si": 0.0, "O": 0.33, "Hf": 0.07, "Zr": 0.6}, "threshold_shift_V": -0.861, "largest_force_left_eV_per_angstrom": 0.103, "dopants": {"Zr": {"effective_coordination_number": 5.31, "oxygen_bond_angstrom": 2.087, "share_of_its_oxygens_on_Si": 0.38, "share_of_its_oxygens_on_Hf": 0.6}}, "Si_O_Si_bridges": 39, "oxygens_on_one_Si": 18, "O_O_bonds": 0}, "structure_from_the_learned_potentials": {"cell_angstrom": [10.5, 10.5, 31.0], "elements": "Si Si Si O O Si O Si O O O O O Si O Si O Si O O O Si O O Si O O O O O Si Si Si O Si Si O Si O O O O Si O Si O O O O O Si Si O O O Si Si O O O Si O O Si O O O O O O O O O O Hf O Hf Hf Hf O O Hf O O O O O O Hf Hf O Hf Hf O O Hf Hf O O Hf Hf Hf O O O Hf O Hf O Hf Hf O O O O O Hf O O Hf O O O O O O O O O O Hf O O O O O Hf O O Hf O O O Hf O O Zr O Zr O Zr Zr Zr Zr Zr O Zr Zr O O O O O O O Zr O O O O O O Zr O O O Zr O O O", "tags": "011111111000010101011101111100100011001111100111110000000001000010010111211122221121122112212122121221212111221211121122111121211211222121222221111111111111111111111111111111111111", "positions_angstrom": [[6.223, 4.49, 6.784], [5.326, 4.538, 9.461], [8.581, 2.542, 11.002], [7.661, 3.336, 12.127], [0.011, 9.194, 13.095], [2.559, 5.13, 9.916], [1.233, 4.291, 9.776], [1.019, 7.952, 12.777], [1.796, 8.218, 11.408], [4.187, 0.811, 6.133], [7.568, 8.087, 6.235], [6.368, 3.982, 8.312], [7.666, 4.291, 6.036], [6.106, 7.087, 14.859], [9.73, 7.758, 7.716], [4.105, 0.743, 12.261], [4.166, 2.169, 8.327], [9.365, 2.956, 15.565], [9.373, 4.705, 7.97], [9.104, 4.248, 14.666], [2.275, 0.276, 15.758], [1.69, 1.74, 15.245], [4.89, 8.663, 6.588], [4.582, 6.196, 18.182], [6.52, 9.469, 12.194], [5.014, 7.901, 14.032], [5.884, 8.241, 11.336], [7.114, 10.422, 11.056], [3.679, 10.112, 8.427], [10.27, 10.38, 7.444], [7.5, 0.223, 9.537], [9.988, 9.17, 8.457], [6.169, 7.696, 7.044], [6.127, 0.39, 8.609], [5.399, 7.576, 9.946], [4.324, 3.809, 12.024], [9.416, 6.224, 5.686], [9.2, 7.764, 6.181], [9.463, 3.665, 10.278], [3.793, 4.772, 8.909], [7.354, 6.47, 13.93], [3.458, 8.386, 16.472], [2.147, 8.09, 9.846], [8.571, 9.499, 9.134], [10.389, 3.931, 8.983], [5.658, 5.983, 10.127], [8.028, 1.749, 9.666], [9.382, 1.42, 11.837], [1.901, 6.551, 9.462], [2.914, 5.445, 16.053], [9.216, 4.729, 6.34], [3.746, 9.859, 6.807], [6.428, 7.874, 8.667], [5.076, 3.48, 6.178], [2.205, 9.547, 6.266], [0.645, 10.102, 6.11], [0.906, 2.618, 6.441], [0.977, 9.071, 9.078], [0.717, 1.18, 5.638], [5.296, 3.53, 10.732], [3.995, 2.358, 6.707], [5.842, 6.102, 6.745], [2.51, 2.918, 6.315], [4.596, 0.791, 9.09], [4.276, 0.676, 10.648], [0.59, 2.769, 8.061], [10.373, 3.712, 5.764], [3.828, 8.036, 9.754], [10.183, 8.895, 5.415], [7.687, 9.103, 13.233], [2.908, 2.763, 15.215], [6.392, 0.617, 19.983], [9.774, 4.763, 23.763], [9.503, 7.115, 16.009], [9.91, 7.164, 17.932], [9.66, 0.808, 20.041], [1.025, 0.628, 24.056], [6.274, 8.536, 25.152], [2.77, 3.29, 25.155], [6.274, 10.01, 23.763], [0.962, 0.507, 18.289], [8.056, 4.875, 20.077], [6.273, 2.038, 23.57], [9.953, 8.739, 19.759], [8.09, 8.685, 18.056], [4.522, 1.993, 25.528], [1.024, 1.998, 25.528], [1.149, 8.185, 17.594], [6.42, 2.098, 21.406], [9.774, 3.292, 25.155], [2.775, 10.013, 23.769], [9.781, 7.509, 21.482], [6.271, 3.288, 25.154], [4.816, 3.465, 17.451], [1.024, 7.246, 25.528], [9.777, 8.541, 25.157], [1.009, 10.144, 20.352], [2.774, 2.04, 23.569], [7.963, 8.597, 21.42], [4.524, 0.626, 24.054], [4.521, 5.875, 24.048], [8.021, 9.821, 19.832], [6.277, 7.286, 23.566], [4.452, 6.193, 21.936], [8.02, 1.993, 25.526], [2.532, 9.844, 17.582], [2.669, 8.985, 19.684], [9.773, 2.238, 21.531], [8.025, 7.243, 25.522], [1.023, 5.88, 24.052], [6.128, 7.345, 21.449], [1.02, 4.44, 25.581], [6.661, 3.335, 19.276], [9.763, 6.109, 19.983], [0.835, 1.509, 13.913], [4.522, 4.434, 25.576], [7.696, 9.917, 16.435], [8.058, 3.421, 21.519], [9.78, 2.042, 23.571], [2.774, 8.539, 25.155], [0.854, 0.849, 21.971], [8.649, 3.129, 17.037], [0.38, 2.423, 16.205], [8.066, 0.901, 21.968], [8.022, 4.436, 25.577], [8.018, 6.1, 21.852], [9.776, 10.013, 23.768], [2.585, 6.32, 19.762], [6.392, 3.309, 15.347], [6.273, 4.76, 23.763], [2.799, 7.483, 21.416], [8.277, 0.767, 17.915], [4.525, 7.241, 25.521], [2.772, 7.29, 23.568], [9.784, 7.292, 23.569], [7.998, 5.964, 18.165], [8.023, 5.875, 24.05], [1.045, 6.096, 21.858], [2.771, 4.762, 23.766], [8.024, 0.625, 24.055], [4.526, 9.683, 25.58], [8.022, 9.685, 25.58], [1.026, 9.688, 25.585], [2.926, 2.456, 21.444], [2.12, 7.866, 13.962], [2.731, 0.915, 20.264], [6.609, 2.41, 17.179], [3.9, 2.326, 12.543], [2.591, 6.652, 17.546], [3.143, 4.803, 11.437], [4.477, 10.189, 20.156], [9.107, 7.755, 14.194], [9.955, 1.867, 18.228], [6.408, 7.109, 18.005], [9.698, 0.492, 13.518], [8.675, 1.694, 14.839], [7.252, 4.304, 13.801], [1.104, 4.912, 20.081], [5.673, 5.837, 15.755], [4.776, 3.395, 21.187], [1.056, 8.632, 21.73], [4.627, 0.97, 21.91], [2.79, 3.712, 19.676], [5.412, 10.461, 12.929], [6.675, 8.122, 16.04], [3.48, 9.101, 14.488], [0.8, 5.629, 18.027], [6.098, 8.469, 19.573], [10.42, 6.781, 12.994], [6.211, 0.698, 16.312], [4.499, 8.672, 21.573], [9.873, 3.42, 19.576], [4.726, 4.405, 19.328], [2.96, 10.397, 12.991], [9.187, 9.669, 15.216], [6.24, 5.838, 20.011], [4.299, 4.19, 15.52], [1.05, 3.384, 21.551], [5.048, 4.457, 13.349], [4.243, 0.024, 18.202]]}, "structure_after_r2SCAN": {"cell_angstrom": [10.5, 10.5, 31.0], "elements": "Si Si Si O O Si O Si O O O O O Si O Si O Si O O O Si O O Si O O O O O Si Si Si O Si Si O Si O O O O Si O Si O O O O O Si Si O O O Si Si O O O Si O O Si O O O O O O O O O O Hf O Hf Hf Hf O O Hf O O O O O O Hf Hf O Hf Hf O O Hf Hf O O Hf Hf Hf O O O Hf O Hf O Hf Hf O O O O O Hf O O Hf O O O O O O O O O O Hf O O O O O Hf O O Hf O O O Hf O O Zr O Zr O Zr Zr Zr Zr Zr O Zr Zr O O O O O O O Zr O O O O O O Zr O O O Zr O O O", "tags": "011111111000010101011101111100100011001111100111110000000001000010010111211122221121122112212122121221212111221211121122111121211211222121222221111111111111111111111111111111111111", "positions_angstrom": [[6.223, 4.49, 6.784], [5.322, 4.558, 9.435], [8.554, 2.531, 10.924], [7.526, 3.304, 11.949], [-0.094, 9.113, 12.687], [2.578, 5.193, 9.765], [1.216, 4.411, 9.718], [0.951, 7.858, 12.652], [1.817, 7.933, 11.322], [4.187, 0.811, 6.133], [7.568, 8.087, 6.235], [6.368, 3.982, 8.312], [7.666, 4.291, 6.036], [6.064, 7.188, 14.698], [9.73, 7.758, 7.716], [4.046, 0.804, 12.217], [4.166, 2.169, 8.327], [9.324, 2.84, 15.383], [9.373, 4.705, 7.97], [9.048, 3.978, 14.31], [2.267, 0.375, 15.59], [1.669, 1.823, 15.078], [4.89, 8.663, 6.588], [4.522, 6.358, 18.069], [6.494, 9.574, 12.174], [4.91, 7.922, 13.878], [5.961, 8.287, 11.323], [7.091, 10.519, 11.032], [3.679, 10.112, 8.427], [10.27, 10.38, 7.444], [7.511, 0.233, 9.501], [9.988, 9.17, 8.457], [6.169, 7.696, 7.044], [6.127, 0.39, 8.609], [5.422, 7.599, 9.959], [4.236, 3.861, 11.941], [9.416, 6.224, 5.686], [9.2, 7.764, 6.181], [9.504, 3.653, 10.296], [3.823, 4.772, 8.805], [7.267, 6.483, 13.767], [3.443, 8.513, 16.366], [2.178, 8.071, 9.761], [8.571, 9.499, 9.134], [10.389, 3.931, 8.983], [5.648, 5.994, 10.133], [8.101, 1.739, 9.554], [9.304, 1.431, 11.824], [2.02, 6.598, 9.146], [2.898, 5.569, 15.898], [9.216, 4.729, 6.34], [3.746, 9.859, 6.807], [6.428, 7.874, 8.667], [5.076, 3.48, 6.178], [2.205, 9.547, 6.266], [0.645, 10.102, 6.11], [0.906, 2.618, 6.441], [0.977, 9.071, 9.078], [0.717, 1.18, 5.638], [5.229, 3.536, 10.686], [3.995, 2.358, 6.707], [5.842, 6.102, 6.745], [2.51, 2.918, 6.315], [4.596, 0.791, 9.09], [4.267, 0.703, 10.629], [0.59, 2.769, 8.061], [10.373, 3.712, 5.764], [3.863, 8.085, 9.801], [10.183, 8.895, 5.415], [7.639, 9.258, 13.264], [2.864, 2.876, 15.072], [6.368, 0.805, 19.774], [9.732, 5.01, 23.576], [9.458, 6.938, 15.821], [9.865, 7.258, 17.718], [9.607, 1.038, 19.867], [0.983, 0.875, 23.869], [6.232, 8.784, 24.966], [2.728, 3.537, 24.968], [6.232, 10.258, 23.576], [0.93, 0.683, 18.123], [8.025, 5.078, 19.91], [6.232, 2.285, 23.383], [9.889, 8.981, 19.584], [8.124, 8.805, 17.726], [4.48, 2.24, 25.341], [0.982, 2.246, 25.341], [1.076, 8.309, 17.393], [6.41, 2.287, 21.217], [9.732, 3.539, 24.968], [2.733, 10.26, 23.582], [9.725, 7.742, 21.29], [6.229, 3.536, 24.968], [4.797, 3.587, 17.299], [0.982, 7.494, 25.342], [9.735, 8.788, 24.97], [0.94, 10.369, 20.19], [2.732, 2.288, 23.382], [7.899, 8.813, 21.197], [4.482, 0.874, 23.868], [4.48, 6.122, 23.861], [7.938, 9.926, 19.498], [6.235, 7.534, 23.379], [4.397, 6.425, 21.737], [7.978, 2.241, 25.339], [2.471, 9.989, 17.439], [2.61, 9.222, 19.493], [9.727, 2.465, 21.355], [7.983, 7.491, 25.335], [0.981, 6.127, 23.865], [6.098, 7.559, 21.233], [0.978, 4.688, 25.394], [6.66, 3.496, 19.11], [9.717, 6.341, 19.775], [0.801, 1.534, 13.762], [4.48, 4.682, 25.389], [7.811, 10.112, 16.106], [8.019, 3.652, 21.355], [9.738, 2.29, 23.384], [2.733, 8.786, 24.968], [0.798, 1.075, 21.793], [8.612, 3.194, 16.819], [0.362, 2.469, 16.032], [8.034, 1.154, 21.807], [7.98, 4.683, 25.39], [8.002, 6.329, 21.666], [9.734, 10.26, 23.581], [2.461, 6.589, 19.583], [6.38, 3.424, 15.204], [6.231, 5.007, 23.576], [2.754, 7.717, 21.229], [8.286, 0.854, 17.727], [4.483, 7.489, 25.334], [2.731, 7.537, 23.381], [9.743, 7.54, 23.382], [7.927, 6.102, 17.974], [7.981, 6.122, 23.863], [0.979, 6.32, 21.685], [2.729, 5.01, 23.579], [7.982, 0.872, 23.868], [4.484, 9.93, 25.393], [7.981, 9.932, 25.394], [0.984, 9.936, 25.398], [2.907, 2.694, 21.269], [1.948, 7.964, 13.93], [2.681, 1.154, 20.105], [6.561, 2.486, 17.055], [3.794, 2.387, 12.478], [2.542, 6.786, 17.395], [3.118, 4.894, 11.315], [4.425, 10.437, 19.95], [9.06, 7.695, 14.085], [9.925, 2.045, 18.09], [6.365, 7.246, 17.708], [9.758, 0.373, 13.379], [8.68, 1.405, 14.919], [7.183, 4.324, 13.598], [1.056, 5.122, 19.925], [5.638, 6.041, 15.738], [4.77, 3.599, 21.019], [1.011, 8.859, 21.549], [4.6, 1.189, 21.714], [2.783, 3.973, 19.522], [5.358, 10.544, 12.901], [6.741, 8.278, 15.747], [3.393, 9.141, 14.375], [0.77, 5.746, 17.843], [6.132, 8.646, 19.298], [10.382, 6.68, 12.945], [6.213, 0.794, 16.161], [4.48, 8.886, 21.31], [9.834, 3.642, 19.402], [4.74, 4.576, 19.174], [2.884, 10.418, 12.86], [9.42, 9.511, 15.063], [6.214, 6.011, 19.853], [4.253, 4.298, 15.408], [1.023, 3.601, 21.371], [4.973, 4.526, 13.251], [4.159, 0.272, 18.009]]}, "run_times": ["melt and quench of 2 cells with the learned potential PET-MAD, 64 runs (180 atoms): 3,702 to 5,894 s each on 4 vCPUs (AMD EPYC, Intel Xeon).", "r²SCAN relaxation, 128 runs (180 atoms): 91 to 1,520 s each on 16 vCPUs (AMD EPYC, Intel Xeon).", "HSE06 single point, 4 runs (180 atoms): 464 to 622 s each on 16 vCPUs (AMD EPYC)."]}